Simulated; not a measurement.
{"guest": "In", "face": "Co(0001)", "about": "In in place of Co, from the face inwards. That bears on whether it gathers at the face of a growing film of Co, or is buried in it.", "method": "Plane-wave PAW DFT in VASP 6.6.1, with its usual datasets at 450 eV. rev-vdW-DF2 made the structures, from the proposals of the learned potential PET-MAD. RPBE, BEEF-vdW and r²SCAN+rVV10 are single points on those, with all lengths scaled to each one's own lattice. The face is an ideal one, in a small cell with no other defect, and energies are electronic unless they say otherwise. The slab is Co54, 10.0 Å thick with its lowest 18 atoms held, in a cell of 0.48 nm² by 23.5 Å. Its k-mesh is 3×3 for structures and 5×5 for energies, which are extrapolated from a Gaussian smearing of 0.2 eV, and have a dipole correction. The slab is a ferromagnet in every run, and rev-vdW-DF2's nonlocal term has its form for spin. Against rev-vdW-DF2's, lengths are +1.7% in RPBE, +1.2% in BEEF-vdW, -0.2% in r²SCAN+rVV10. The guest is counted from InH3 less 3/2 H2, in the gas, and the atom that it replaces from ferromagnetic solid Co.", "search": "One Co atom was replaced in each of 3 of its planes. At each site, PET-MAD relaxed 32 starts up to 1.5 Å off the site, and DFT the lowest one or two that stayed within 2.4 Å of it and left the other atoms on theirs. Any structure in which whole planes of the film had slid was set aside, even if lower, since these values are for the unfaulted film. The guest may be lower between the atoms, on top of the face, or where a neighbour has filled the site, none of which is sought here, and nor is any barrier.", "known_errors": ["Our check against measurements, mostly quoted ones, had only lone atoms in pure metals, with no halogen and only two on a lattice site. It added the interstitials' zero-point energies. For the deepest H's energy against the enthalpy of solution in the bulk, in 14 cases (H), rev-vdW-DF2 was off by a mean 0.11 eV (24% of their mean size), and by 21% in the changes between them, which met our mark. The first figure is 42% in RPBE, 52% in BEEF-vdW and 23% in r²SCAN+rVV10. For the face's state against the deepest, beside the enthalpy of segregation, in 15 cases (C, S, Si and H), rev-vdW-DF2 was off by a mean 0.29 eV (23% of their mean size), and by 56% in the changes between them, which missed our mark. The first figure is 25% in RPBE, 25% in BEEF-vdW and 30% in r²SCAN+rVV10. Those on a lattice site were off by 0.70 eV (50%) and 0.75 eV (79%), against measurements that we had marked beforehand as weak.", "In random samples, the differences between a case's states and tops moved by a mean 0.01 eV (1% of their mean size) and at most 0.10 eV, in 174 cases, with two more k-points each way in rev-vdW-DF2. Lone atoms' formation energies then moved by a mean 0.01 eV (1% of their mean size) and at most 0.14 eV, in 171 cases. The Bader charges' grid wasn't tested.", "Our DFT code, a second code with its own datasets, differed on the energies between states and tops by a mean 0.02 eV (1% of their mean size) and at most 0.14 eV, in 122 cases, and in r²SCAN+rVV10 by a mean 0.02 eV (1% of their mean size) and at most 0.15 eV, in 122 cases. It didn't repeat the formation energies.", "On lattice sites, a larger slab moved those differences in rev-vdW-DF2 by a mean 0.11 eV (13% of their mean size) and at most 0.53 eV, in 18 cases, and the formation energies by a mean 0.09 eV (5% of their mean size) and at most 0.59 eV, in 20 cases.", "Between the atoms, a larger slab moved those differences in rev-vdW-DF2 by a mean 0.08 eV (4% of their mean size) and at most 0.37 eV, in 9 cases, and the formation energies by a mean 0.05 eV (4% of their mean size) and at most 0.20 eV, in 9 cases.", "With three times the starts, on the same potential, 1 of 119 states and 1 of 15 tops were new or over 0.05 eV lower."], "sites": [{"site_under_the_outermost_atoms_Å": 0.0, "the_guest_lies": "beside or over the vacancy, rather than in it", "formation_energy_eV": {"rev-vdW-DF2": -3.0, "RPBE": -2.42, "BEEF-vdW": -2.75, "r²SCAN+rVV10": -2.87, "range": "0.58 eV, 21% of their mean size", "signs": "agree"}, "energy_over_that_at_4.0_Å_eV": {"rev-vdW-DF2": -2.05, "RPBE": -1.91, "BEEF-vdW": -1.96, "r²SCAN+rVV10": -2.11, "range": "0.20 eV, 10% of their mean size", "signs": "agree"}, "in_rev-vdW-DF2": {"move_off_the_site_Å": 0.85, "height_over_the_clean_face's_outermost_atoms_Å": 0.85, "nearest_neighbours_Å": {"Co": [2.66, 2.66, 2.66, 2.66, 2.66, 2.66, 3.13, 3.13, 3.13]}, "bader_charge_e": 0.26, "largest_move_of_a_film_atom_Å": 0.05, "change_of_the_cell's_moment_μB": -2.4, "it_and_its_neighbours_Å": "In 0.00 0.00 0.85; Co 2.51 0.00 -0.01; Co 1.25 -2.18 -0.01; Co 1.26 2.18 -0.01; Co -1.26 -2.18 -0.01; Co -1.26 2.18 -0.01; Co -2.52 0.00 -0.01; Co 1.22 0.71 -1.94; Co 0.00 -1.41 -1.94; Co -1.23 0.71 -1.94"}}, {"site_under_the_outermost_atoms_Å": 1.9, "the_guest_lies": "in the site", "formation_energy_eV": {"rev-vdW-DF2": -0.8, "RPBE": -0.34, "BEEF-vdW": -0.63, "r²SCAN+rVV10": -0.55, "range": "0.46 eV, 79% of their mean size", "signs": "agree"}, "energy_over_that_at_4.0_Å_eV": {"rev-vdW-DF2": 0.15, "RPBE": 0.18, "BEEF-vdW": 0.16, "r²SCAN+rVV10": 0.21, "range": "0.06 eV, 34% of their mean size", "signs": "agree"}, "in_rev-vdW-DF2": {"move_off_the_site_Å": 0.04, "height_over_the_clean_face's_outermost_atoms_Å": -1.9, "nearest_neighbours_Å": {"Co": [2.55, 2.55, 2.55, 2.55, 2.55, 2.55, 2.58, 2.58, 2.58, 2.58, 2.58, 2.58]}, "bader_charge_e": 0.36, "largest_move_of_a_film_atom_Å": 0.21, "change_of_the_cell's_moment_μB": -3.0, "it_and_its_neighbours_Å": "In 0.00 0.00 -1.90; Co -1.27 2.21 -1.89; Co 1.27 2.21 -1.89; Co -2.55 -0.01 -1.89; Co 2.55 -0.01 -1.89; Co -1.28 -2.20 -1.89; Co 1.28 -2.20 -1.89; Co 0.00 1.50 0.20; Co 1.30 -0.75 0.20; Co -1.30 -0.75 0.20; Co 0.00 1.47 -4.03; Co 1.27 -0.73 -4.03; Co -1.27 -0.73 -4.03"}}, {"site_under_the_outermost_atoms_Å": 4.0, "the_guest_lies": "in the site", "formation_energy_eV": {"rev-vdW-DF2": -0.95, "RPBE": -0.51, "BEEF-vdW": -0.79, "r²SCAN+rVV10": -0.76, "range": "0.44 eV, 58% of their mean size", "signs": "agree"}, "in_rev-vdW-DF2": {"move_off_the_site_Å": 0.07, "height_over_the_clean_face's_outermost_atoms_Å": -3.9, "nearest_neighbours_Å": {"Co": [2.55, 2.55, 2.55, 2.55, 2.55, 2.55, 2.58, 2.58, 2.58, 2.58, 2.58, 2.58]}, "bader_charge_e": 0.33, "largest_move_of_a_film_atom_Å": 0.17, "change_of_the_cell's_moment_μB": -3.0, "it_and_its_neighbours_Å": "In 0.00 0.00 -3.90; Co -2.55 0.01 -3.92; Co -1.27 -2.21 -3.92; Co 1.27 -2.21 -3.92; Co -1.28 2.20 -3.92; Co 2.55 0.01 -3.92; Co 1.28 2.20 -3.92; Co -1.27 0.74 -6.01; Co 0.00 -1.47 -6.01; Co 1.27 0.74 -6.01; Co 0.00 -1.47 -1.78; Co -1.27 0.73 -1.78; Co 1.27 0.73 -1.78"}}], "run_times": ["rev-vdW-DF2 single points on a crystal at several volumes in VASP (2 atoms): 432 s on 16 vCPUs (AMD EPYC).", "RPBE single points on a crystal at several volumes in VASP (2 atoms): 76 s on 16 vCPUs (AMD EPYC).", "BEEF-vdW single points on a crystal at several volumes in VASP (2 atoms): 399 s on 16 vCPUs (AMD EPYC).", "r²SCAN+rVV10 single points on a crystal at several volumes in VASP (2 atoms): 214 s on 16 vCPUs (AMD EPYC).", "a search with the learned potential PET-MAD, 4 runs (54 atoms): 45 to 79 s each on 16 vCPUs (AMD EPYC, Intel Xeon).", "rev-vdW-DF2 relaxation of a slab in VASP, with the learned potential PET-MAD choosing the steps, 5 runs (54 atoms): 1,574 to 3,011 s each on 16 vCPUs (AMD EPYC, Intel Xeon).", "rev-vdW-DF2 single point on a slab in VASP, with Bader's charges by critic2, 4 runs (54 atoms): 1,948 to 2,961 s each on 16 vCPUs (AMD EPYC).", "RPBE, BEEF-vdW and r²SCAN+rVV10 single points on a slab in VASP, 4 runs (54 atoms): 6,927 to 11,333 s each on 16 vCPUs (AMD EPYC).", "rev-vdW-DF2 relaxation of a molecule, and its single points in four functionals, in VASP, 2 runs (2 to 4 atoms): 132 to 344 s each on 16 vCPUs (AMD EPYC)."]}